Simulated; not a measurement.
{"formula": "C7H3AgN2O6", "space_group": "P2_1/c", "property": "Bader charges", "method": {"name": "r²SCAN+rVV10, with Bader's analysis of the density", "program": "our DFT code", "known_error": "In our tests on over 100 crystals, our DFT code's and VASP's mean charges of an element differed by 0.01 e in the median, and by about 0.3 e at most, in perchlorates, where our DFT code's match a calculation with all the electrons."}, "notes": ["Sites are numbered by element in the order of the structure's list, and are given only where an element's atoms differ by 0.05 e or more.", "A Bader charge is not an oxidation state: in a salt it's usually smaller, and in an alloy it also counts how the atoms share the space.", "Our own script averages the atoms' charges, and gives any maximum of the density on a bond between two like atoms of a non-metal or metalloid to those atoms.", "The remaining notes are on the crystal's structure and ground state.", "r²SCAN+rVV10 puts Cu's and Ag's filled d levels too high, so such a compound's gap is typically 0.6 to 1.1 eV too narrow, and can close."], "structure": {"cell": {"a": 5.401, "b": 9.082, "c": 16.032, "beta": 94.17}, "sites": [["Ag", "4e", 0.186, 0.0882, 0.4698], ["C", "4e", 0.2201, 0.5117, 0.6753], ["C", "4e", 0.3108, 0.5434, 0.1411], ["C", "4e", 0.3432, 0.6373, 0.2876], ["C", "4e", 0.3251, 0.0622, 0.111], ["C", "4e", 0.3228, 0.5113, 0.7573], ["C", "4e", 0.4531, 0.5613, 0.2247], ["C", "4e", 0.4565, 0.6376, 0.368], ["O", "4e", 0.0821, 0.1061, 0.9189], ["O", "4e", 0.1081, 0.1543, 0.7877], ["O", "4e", 0.0985, 0.5997, 0.1344], ["O", "4e", 0.1263, 0.7339, 0.9156], ["O", "4e", 0.4129, 0.0312, 0.5866], ["O", "4e", 0.4352, 0.7131, 0.5048], ["N", "4e", -0.0057, 0.5972, 0.6549], ["N", "4e", 0.3313, 0.7113, 0.4344], ["H", "4e", 0.1651, 0.6899, 0.2741], ["H", "4e", 0.2423, 0.0598, 0.0477], ["H", "4e", 0.2322, 0.5688, 0.8057]], "relaxed_in": "r²SCAN+rVV10", "starting_structure": "a measured one from the Crystallography Open Database"}, "values": {"mean_charges_e": {"Ag": 0.73, "C": 0.34, "O": -0.73, "N": 0.38, "H": 0.17}, "charges_of_unlike_sites_e": {"C1": 0.24, "C2": 1.76, "C3": 0.01, "C4": 0.07, "C5": 0.03, "C6": 0.05, "C7": 0.25, "O1": -0.5, "O2": -0.47, "O3": -1.22, "O4": -0.5, "O5": -1.22, "O6": -0.48}, "mean_basin_volumes_Å3": {"Ag": 19.4, "C": 9.0, "O": 14.4, "N": 6.6, "H": 4.3}}, "ground_state": {"method": "r²SCAN+rVV10", "program": "our DFT code", "energy_above_hull_meV_per_atom": 531, "magnetic_order": "none"}, "notes_on_the_results": {"notes": ["The remaining notes are on the crystal's structure and ground state.", "Its volume ends 8% smaller and its cell's b ends 7% shorter than in the measured structure from which it began. The calculation leaves out thermal and zero-point expansion."]}, "run_times": {"this_property": ["Our DFT code, r²SCAN+rVV10 single point with Bader charges (76 atoms, 48 k-points): 64 s on 16 vCPUs (AMD EPYC)."]}}